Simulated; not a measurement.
{"formula": "Ag2CdSiTe4", "space_group": "I-42m", "property": "point defect", "of": {"defect": "In on Cd's site"}, "method": {"name": "DD-RSH-CAM supercell at one k-point, with the atoms held where r²SCAN+rVV10 left them after a search in PBEsol, and corrected for its size", "program": "VASP 6.6.1, with our DFT code for the band gap and the permittivities, and pydefect 0.10.1 for the correction", "known_error": "Seventeen donors' levels were 0.19 eV from measured ones on average, but the six deeper than 0.1 eV were 0.4 off and the worst 1.7."}, "notes": ["Charges from +1 to −1 were calculated, in a supercell of 48 atoms whose images lie 11.7 Å apart. There, at one mean-value k-point, away from Γ, VASP relaxed ten defect structures with PBEsol, and then, with r²SCAN+rVV10, the best at each charge that the defect held. A relaxation stops, often at its first step in the second functional, once it is predicted to gain under 4 meV more in the first or 8 meV in the second, and that gain is counted. One that runs out of steps may have up to 50 meV left. The size correction (after Kumagai and Oba) uses a static permittivity of 11.0 to 12.1 by axis.", "Only the nearest neighbours are listed, so longer bonds may be left out.", "The remaining notes are on the crystal's structure and ground state.", "r²SCAN+rVV10 puts Cu's and Ag's filled d levels too high, so such a compound's gap is typically 0.6 to 1.1 eV too narrow, and can close.", "With spin–orbit coupling a gap in r²SCAN+rVV10 is usually too narrow, so it needn't be nearer the real one than the gap without."], "caution": "Some of these results are doubtful; see the notes after them.", "structure": {"cell": {"a": 6.269, "c": 12.613}, "sites": [["Ag", "4d", 0, 0.5, 0.25], ["Cd", "2a", 0, 0, 0], ["Si", "2b", 0, 0, 0.5], ["Te", "8i", 0.2276, 0.2276, 0.3785]], "relaxed_in": "r²SCAN+rVV10", "starting_structure": "a calculated one, made by putting other elements into a structure from the Materials Project or the Crystallography Open Database and relaxing it with the learned potential PET-OMat"}, "values": {"host_band_gap_eV": 1.32, "stable_charges": [1, 0, -1], "transition_levels": [{"charges": "+1/0", "above_valence_band_eV": 1.19, "below_conduction_band_eV": 0.13}, {"charges": "0/-1", "above_valence_band_eV": 1.26, "below_conduction_band_eV": 0.06}]}, "ground_state": {"method": "r²SCAN+rVV10", "program": "our DFT code", "energy_above_hull_meV_per_atom": 13, "magnetic_order": "none"}, "notes_on_the_results": {"notes": ["VASP then ran DD-RSH-CAM on three of the defect's structures and on the perfect cell, with the atoms held. Those are the states that were stable in r²SCAN or might become so, and the hybrid hasn't tested any other charge. The valence-band top is the perfect cell's highest level, moved by r²SCAN's step from its k-point to the true top, and the gap of 1.3 eV is DD-RSH-CAM's by our DFT code. These values leave out spin–orbit coupling, which narrows the ground state's gap by 0.19 eV. DD-RSH-CAM's share of exact exchange falls from 100% at short range to 11% at long range, which is the inverse of the crystal's electronic permittivity, and is half way between at 0.4 Å.", "As the Fermi level rises through the gap, the defect's charge goes from +1 to 0, then −1. (+1/0) lies 1.19 eV above the valence-band top and 0.13 eV below the conduction-band bottom. (0/−1) lies 1.26 eV above the valence-band top and 0.06 eV below the conduction-band bottom.", "Counting from the valence-band top, the study from r²SCAN+rVV10's energies, in HSE06's gap of 1.1 eV, has (+1/0) at 0.99 eV; (0/−1) at 1.08 eV. That puts (+1/0) 0.12 eV and (0/−1) 0.03 eV below HSE06's conduction-band bottom.", "At a charge of +1, it has 4 Te at 2.85 Å, where Cd had 4 Te at 2.86 Å. At a charge of 0, with one unpaired electron and 54% of the atoms' spin on one In and two Te, it has 4 Te at 2.94 to 2.98 Å, where Cd had 4 Te at 2.86 Å. At a charge of −1, it has 4 Te at 3.00 to 3.65 Å, 2 Ag at 3.05 to 3.08 Å and 1 Si at 3.45 Å, where Cd had 4 Te at 2.86 Å (of which 1 Te is now 4.34 Å away), and lies 1.8 Å off the site.", "The charge 0 is stable by only 0.04 eV, which is within this method's error, so it may not be stable at all. The level (0/−1) lies so near the conduction-band bottom that the charge −1 may not be stable."]}, "run_times": {"this_property": ["Our DFT code, r²SCAN DFPT permittivity and Born charges with their ground state (8 atoms, 147 k-points, further k-points of its own for the field's response): 47 s on 16 vCPUs (AMD EPYC).", "Our DFT code, RPA@r²SCAN dielectric matrix at one q-point with its ground state (8 atoms, 4 k-points, 1,034 empty bands, 150 eV screening cutoff): 24 s on 16 vCPUs (AMD EPYC).", "Our DFT code, DD-RSH-CAM single point (8 atoms, 75 k-points): 57 s on 16 vCPUs (AMD EPYC).", "Our DFT code, DD-RSH-CAM's screened stand-in single point with band energies (8 atoms, 75 k-points, bands at 2 k-points): 97 s on 16 vCPUs (AMD EPYC).", "Our DFT code, r²SCAN single point, 2 runs (8 atoms): 8 s (36 k-points) and 8 s (147 k-points) on 4 vCPUs (AMD EPYC).", "Our DFT code, r²SCAN single point with band energies, 5 runs (8 atoms): from 7 s (5×5×5 k-mesh, bands at 11 k-points) to 16 s (5×5×5 k-mesh, bands at 61 k-points) on 4 vCPUs, summing to 55 s.", "Our DFT code, HSE06 single point with band energies (8 atoms, 75 k-points, bands at 2 k-points): 79 s on 16 vCPUs (AMD EPYC).", "Our DFT code, HSE06 single point (8 atoms, 75 k-points): 25 s on 16 vCPUs (Intel Xeon 6975P-C).", "Our DFT code, r²SCAN DFPT Γ-point phonons, permittivity and Born charges with their ground state (8 atoms, 147 k-points, further k-points of its own for the field's response): 4.5 min on 4 vCPUs (Intel Xeon 6975P-C).", "pydefect, finite-size charge corrections, 12 runs: 2 to 3 s each on 4 vCPUs, summing to 30 s.", "Its runs, timed or not, include those on the perfect crystal, and the semilocal search for the defect's structures."]}}